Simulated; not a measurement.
{"formula": "YF3", "space_group": "Pnma", "property": "relaxed structure and ground state", "method": {"name": "PBEsol", "program": "VASP 6.6.1", "in_general": "The crystal is relaxed with density functional theory in VASP, a plane-wave PAW code, using PBEsol, a GGA functional, with spin. DFT starts from a learned potential's guess (PET-MAD or PET-OMat) where that lies near the starting structure, and from the starting structure too where the guess goes far. A few collinear magnetic orders are tried wherever a moment survives, and the relaxation keeps the starting symmetry unless such an order lowers it. All this is at 0 K, for perfectly ordered crystals, without zero-point energy, spin–orbit coupling, a Hubbard U or long-range dispersion forces. VASP gives the energies, forces and stresses, and our own optimiser moves the atoms and the cell, with the stress corrected for the finite cutoff."}, "values": {"volume_Å3_per_atom": 11.8, "density_g_per_cm3": 5.13, "formation_energy_eV_per_atom": -4.161, "band_gap_eV": 7.91, "least_direct_gap_eV": 7.91, "magnetic_order": "none"}, "structure": {"cell": {"a": 6.355, "b": 6.833, "c": 4.349}, "sites": [["Y", "4c", 0.1302, 0.25, 0.0653], ["F", "4c", 0.4771, 0.25, 0.9124], ["F", "8d", 0.1652, 0.563, 0.8806]], "relaxed_in": "PBEsol", "starting_structure": "a measured one from the Crystallography Open Database", "before_relaxation": {"space_group": "Pnma", "cell": {"a": 6.353, "b": 6.85, "c": 4.393}, "sites": [["Y", "4c", 0.134, 0.25, 0.059], ["F", "4c", 0.472, 0.25, 0.899], ["F", "8d", 0.165, 0.56, 0.863]]}}, "measured": ["Measured at an unlisted temperature: a = 6.353 Å, b = 6.850 Å and c = 4.393 Å (Zalkin and Templeton, Journal of the American Chemical Society 75, 2453, 1953; COD 4124705). The relaxed volume is 1.2% smaller. In the measured cell, the relaxed fractional coordinates put every atom within 0.08 Å of its measured place."], "notes_on_the_results": {"notes": ["Relaxed YF₃: space group Pnma, 16 atoms in the primitive cell, 11.80 Å³ per atom, 5.13 g/cm³", "Neighbours: Y has 9 F at 2.28 to 2.47 Å. F1 has 3 Y (1 at 2.29, 1 at 2.30 and 1 at 2.47 Å). F2 has 3 Y (2 at 2.28 and 1 at 2.30 Å). The shortest Y–Y distance is 3.56 Å.", "Formation energy: −4.161 eV per atom, from hcp Y (space group P6_3/mmc) and F₂ molecules.", "Magnetism: no moments survive from a start with parallel spins.", "Band gap (PBEsol): 7.91 eV, direct, at the zone-boundary point k = (0, 0, 0.5). Here k is in the reciprocal axes of the conventional cell."]}, "run_times": {"this_calculation": ["VASP, PBEsol single point, 2 runs (16 atoms): 60 s (120 k-points) and 72 s (24 k-points, spin-polarised, light settings) on 32 vCPUs (AMD EPYC).", "The learned potential PET-OMat, finite-difference Hessian to precondition DFT's relaxation (16 atoms): 8 s on 4 vCPUs (AMD EPYC).", "VASP, PBEsol relaxation (16 atoms, 24 k-points, 6 steps): 1.9 min on 32 vCPUs (Intel Xeon).", "VASP, PBEsol single point with band energies (16 atoms, 48 k-points, bands at 134 k-points): 2.0 min on 32 vCPUs (AMD EPYC).", "Together these used 3.3 vCPU-hours."]}}